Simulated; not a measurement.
{"formula": "PdCu3", "space_group": "Pm-3m", "property": "relaxed structure and ground state", "method": {"name": "AM05", "program": "VASP 6.6.1", "in_general": "The crystal is relaxed with density functional theory in VASP, a plane-wave PAW code, using AM05, a GGA functional, with spin. DFT starts from a learned potential's guess (PET-MAD or PET-OMat) where that lies near the starting structure, and from the starting structure too where the guess goes far. A few collinear magnetic orders are tried wherever a moment survives, and the relaxation keeps the starting symmetry unless such an order lowers it. All this is at 0 K, for perfectly ordered crystals, without zero-point energy, spin–orbit coupling, a Hubbard U or long-range dispersion forces. VASP gives the energies, forces and stresses, and our own optimiser moves the atoms and the cell, with the stress corrected for the finite cutoff."}, "values": {"volume_Å3_per_atom": 12.19, "density_g_per_cm3": 10.12, "formation_energy_eV_per_atom": -0.099, "band_gap_eV": 0.0, "magnetic_order": "none"}, "structure": {"cell": {"a": 3.653}, "sites": [["Pd", "1a", 0, 0, 0], ["Cu", "3c", 0, 0.5, 0.5]], "relaxed_in": "AM05", "starting_structure": "a measured one from the Crystallography Open Database", "before_relaxation": {"space_group": "Pm-3m", "cell": {"a": 3.69}, "sites": [["Pd", "1a", 0, 0, 0], ["Cu", "3c", 0, 0.5, 0.5]]}}, "measured": ["Measured at an unlisted temperature: a = 3.690 Å (Wyckoff, The Structure of Crystals, second edition, 1931; COD 5910109). Cells that old were often given in kX units, and so may be 0.2% too short. The relaxed volume is 3.0% smaller."], "notes_on_the_results": {"notes": ["Relaxed PdCu₃: space group Pm-3m, 4 atoms in the primitive cell, 12.19 Å³ per atom, 10.12 g/cm³", "Neighbours: Pd has 12 Cu at 2.58 Å [cuboctahedron]. Cu has 4 Pd at 2.58 Å and 8 Cu at 2.58 Å [cuboctahedron]. The shortest Pd–Pd distance is 3.65 Å.", "Formation energy: −0.099 eV per atom, from fcc Pd (space group Fm-3m) and fcc Cu (space group Fm-3m).", "Magnetism: no moments. No lower state came from starting with parallel spins.", "Band gap (AM05): none, so it is a metal. The density of states at the Fermi level, averaged over about 0.1 eV, is 0.38 per eV per atom."]}, "run_times": {"this_calculation": ["VASP, AM05 single point, 3 runs (4 atoms, light settings): from 9 s (500 k-points) to 23 s (500 k-points, spin-polarised) on 16 vCPUs, summing to 47 s.", "The learned potential PET-OMat, finite-difference Hessian to precondition DFT's relaxation, 2 runs (4 atoms): 6 to 7 s each on 4 vCPUs (AMD EPYC).", "VASP, AM05 relaxation, 2 runs (4 atoms, 3 steps): 38 s (500 k-points) and 61 s (2,916 k-points) on 16 vCPUs (AMD EPYC).", "VASP, AM05 single point with band energies (4 atoms, 11×11×11 k-mesh, bands at 91 k-points): 26 s on 16 vCPUs (AMD EPYC).", "Together these used 47 vCPU-minutes."]}}